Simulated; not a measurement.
{"formula": "PtF5", "space_group": "C2/c", "property": "Bader charges", "method": {"name": "r²SCAN+rVV10, with Bader's analysis of the density", "program": "our DFT code", "known_error": "In our tests on over 100 crystals, our DFT code's and VASP's mean charges of an element differed by 0.01 e in the median, and by about 0.3 e at most, in perchlorates, where our DFT code's match a calculation with all the electrons."}, "notes": ["A Bader charge is not an oxidation state: in a salt it's usually smaller, and in an alloy it also counts how the atoms share the space.", "Our own script averages the atoms' charges, and gives any maximum of the density on a bond between two like atoms of a non-metal or metalloid to those atoms.", "The values leave out spin–orbit coupling.", "The remaining notes are on the crystal's structure and ground state.", "Without a U, the gap in r²SCAN+rVV10 of a compound with moments on an open d shell can be several times too narrow.", "The magnetic orders were compared without spin–orbit coupling, which is strong on Pt, and can change which is lowest.", "r²SCAN+rVV10 can choose the wrong magnetic order, or give one to a crystal that really has none."], "caution": "The crystal's structure or ground state is in some doubt; see the notes after the results.", "structure": {"cell": {"a": 9.4, "b": 4.832, "c": 7.105, "beta": 112.1}, "sites": [["Pt", "4a", 0, 0, 0], ["F", "4e", 0, 0.178, 0.25], ["F", "8f", 0.0933, 0.319, 0.9492], ["F", "8f", 0.1943, 0.1494, 0.6447]], "relaxed_in": "r²SCAN+rVV10", "starting_structure": "a calculated one from the Alexandria database"}, "values": {"mean_charges_e": {"Pt": 2.3, "F": -0.46}, "mean_basin_volumes_Å3": {"Pt": 11.2, "F": 12.7}}, "ground_state": {"method": "r²SCAN+rVV10", "program": "our DFT code", "energy_above_hull_meV_per_atom": 15, "magnetic_order": "antiferromagnetic"}, "notes_on_the_results": {"notes": ["The remaining notes are on the crystal's structure and ground state.", "Another structure of this formula, one from the Materials Project in space group P2_1/c, lies 11 meV per atom below the crystal."]}, "run_times": {"this_property": ["Our DFT code, r²SCAN+rVV10 single point with Bader charges (24 atoms, 144 k-points, spin-polarised): 30 s on 16 vCPUs (AMD EPYC)."]}}